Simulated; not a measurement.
{"formula": "C16H12O3", "space_group": "P-1", "property": "Bader charges", "method": {"name": "r²SCAN+rVV10, with Bader's analysis of the density", "program": "our DFT code", "known_error": "In our tests on over 100 crystals, our DFT code's and VASP's mean charges of an element differed by 0.01 e in the median, and by about 0.3 e at most, in perchlorates, where our DFT code's match a calculation with all the electrons."}, "notes": ["Sites are numbered by element in the order of the structure's list, and are given only where an element's atoms differ by 0.05 e or more.", "A Bader charge is not an oxidation state: in a salt it's usually smaller, and in an alloy it also counts how the atoms share the space.", "Our own script averages the atoms' charges, and gives any maximum of the density on a bond between two like atoms of a non-metal or metalloid to those atoms.", "The remaining notes are on the crystal's structure and ground state.", "In a crystal of molecules, the gap in r²SCAN+rVV10 was typically 35 to 45% narrower than by G₀W₀ in our tests."], "values": {"mean_charges_e": {"C": 0.17, "H": 0.07, "O": -1.15}, "charges_of_unlike_sites_e": {"C1": 0.49, "C2": -0.04, "C3": -0.03, "C4": -0.03, "C5": -0.03, "C6": -0.03, "C7": -0.01, "C8": -0.02, "C9": -0.04, "C10": -0.01, "C11": 1.0, "C12": -0.03, "C13": -0.03, "C14": 0.47, "C15": -0.01, "C16": 1.01, "H1": 0.06, "H2": 0.09, "H3": 0.05, "H4": 0.06, "H5": 0.08, "H6": 0.03, "H7": 0.08, "H8": 0.07, "H9": 0.06, "H10": 0.06, "H11": 0.11, "H12": 0.04, "O1": -1.14, "O2": -1.11, "O3": -1.2}, "mean_basin_volumes_Å3": {"C": 9.8, "H": 6.6, "O": 15.6}}, "structure": {"cell": {"a": 7.417, "b": 8.481, "c": 10.049, "alpha": 80.12, "beta": 77.42, "gamma": 68.03}, "sites": [["C", "2i", 0.0133, 0.3868, 0.1892], ["C", "2i", 0.0547, 0.1877, 0.0315], ["C", "2i", 0.1339, 0.2458, 0.1186], ["C", "2i", 0.1393, 0.7283, 0.9883], ["C", "2i", 0.1449, 0.0925, 0.652], ["C", "2i", 0.1663, 0.2255, 0.5554], ["C", "2i", 0.1801, 0.5257, 0.8321], ["C", "2i", 0.2029, 0.9277, 0.6144], ["C", "2i", 0.2452, 0.1964, 0.4194], ["C", "2i", 0.2548, 0.5835, 0.921], ["C", "2i", 0.2708, 0.3413, 0.3137], ["C", "2i", 0.2787, 0.8981, 0.4788], ["C", "2i", 0.299, 0.0314, 0.3808], ["C", "2i", 0.3455, 0.164, 0.1389], ["C", "2i", 0.3432, 0.4615, 0.3633], ["C", "2i", 0.3641, 0.0017, 0.2353], ["H", "2i", 0.0823, 0.1182, 0.7574], ["H", "2i", 0.1205, 0.3518, 0.5879], ["H", "2i", 0.1486, 0.0768, 0.9779], ["H", "2i", 0.2006, 0.7726, 0.057], ["H", "2i", 0.1873, 0.8247, 0.6909], ["H", "2i", 0.2405, 0.5201, 0.4516], ["H", "2i", 0.2694, 0.4129, 0.7798], ["H", "2i", 0.3199, 0.7731, 0.4444], ["H", "2i", 0.3527, 0.562, 0.2813], ["H", "2i", 0.4053, 0.5153, 0.9367], ["H", "2i", 0.4445, 0.1355, 0.0414], ["H", "2i", 0.4881, 0.3922, 0.3915], ["O", "2i", 0.0798, 0.4475, 0.2783], ["O", "2i", 0.4021, 0.2783, 0.1958], ["O", "2i", 0.4148, 0.8626, 0.1922]], "relaxed_in": "r²SCAN+rVV10", "starting_structure": "a measured one from the Crystallography Open Database"}, "ground_state": {"method": "r²SCAN+rVV10", "program": "our DFT code", "energy_above_hull_meV_per_atom": 217, "magnetic_order": "none"}, "notes_on_the_results": {"notes": ["The remaining notes are on the crystal's structure and ground state.", "Its volume ends 6% smaller than in the measured structure from which it began. The calculation leaves out thermal and zero-point expansion."]}, "run_times": {"this_property": ["Our DFT code, r²SCAN+rVV10 single point with Bader charges (62 atoms, 80 k-points): 64 s on 16 vCPUs (Intel Xeon)."]}}